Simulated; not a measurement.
{"conductor": "Ir (fcc)", "space_group": "Fm-3m (225)", "shape": "a free-standing (110) film", "atoms_in_the_bare_cut's_repeat": "Ir8", "cover_on_the_upper_face": "Cl", "nominal_thickness_nm_at_r²SCAN's_lattice": 1.09, "series": ["The (110) films of Ir (fcc), with Cl on the upper face", "Covers on the 1.09 nm (110) film of Ir (fcc)"], "about": "The ballistic conductance counts the channels that are open along the current, with the atoms at rest. It's the most that this perfect periodic structure could pass, with ideal contacts, and isn't a resistivity: a real line conducts far less once it's longer than a mean free path, and roughness can scatter its surface's states most.", "method": "Plane-wave PAW DFT in VASP, in r²SCAN, PBEsol, RPBE and PBEsol+SOC, at 450 eV, with the datasets Cl and Ir, about 13 Å of vacuum and no dipole correction. The structure is r²SCAN's, and in PBEsol and RPBE it's scaled evenly to that method's own bulk volume, without being relaxed again. PBEsol+SOC adds spin–orbit coupling to PBEsol's converged potential, without further self-consistency. The self-consistent run, which gives the work function, has a Gaussian smearing of 0.06 eV, and k-points that span 60 Å or more. In its fixed potential we took the bands and their slopes at 204 k-points in r²SCAN. Our own script then continued each level linearly across its cell of that mesh, found the chemical potential at 300 K, and averaged the number of open channels over the electrons' energies. The bulk's values are calculated likewise, along the same direction. The nominal thickness is that of a layer that holds the conductor's atoms at the bulk's mean volume for an atom. The adsorption energy is over the bare film and half of a molecule of Cl2, at 0 K and with no zero-point energy, so a negative one binds. 1 fΩ m² is 10⁻¹⁵ Ω m², and one quantum is 77.5 µS.", "structure_found_by": "It's a flat cut through the crystal. It keeps r²SCAN's bulk lattice along its plane, in the shortest repeat. PBEsol relaxed all its atoms, both as cut and from a shaken start with no symmetry. The shaken one ended no lower, to within 5 meV, so r²SCAN then relaxed the other. Longer repeats and other packings weren't searched, so it needn't be the lowest form, and a real film might reconstruct or break up. One Cl atom in each repeat was then set on the upper face at 6 places in turn, and the whole film was shaken and relaxed in PBEsol. Those ended up to 0.24 eV apart, and r²SCAN relaxed the lowest, in any symmetry that it nearly had and that cost it no energy. It did the same for the next that was over 0.02 eV higher, and this is the lower of the two. Other coverages, other orders and starts beneath the face weren't tried. The cover has one atom in each repeat of the bare film, or 9.5 per nm². It's perfectly ordered, so it changes the bands but scatters nothing. Its atoms lie 2.7 Å apart, in rows that are 3.9 Å apart and run at 0° to [1-10] and 90° to [001]. r²SCAN's relaxation has 0.1 eV of smearing, and k-points that span 40 Å or more. With those it also tried a start with parallel moments and one with mixed signs. The cell is 0.006 eV lower with moments, so it was relaxed again with them, and the other methods start from those. Each method's final run also started from larger moments, whose state is taken, with no further relaxation, if it's over 3 meV lower. Another magnetic order may be lower still. The bare film, with which it's compared, is magnetic.", "tests": "Our sums gave free electrons' exact conductance within 1% in one, two and three dimensions, but they can miscount at a node or a small gap, usually upwards, unless the mesh there is very fine. Several metals' bulk conductances are within about 1% of those that a second code, our DFT code, gave by another method, and CoSi's and CuAl2's within 3%. A finer mesh moved most tested bulks' by at most about 1%. In seven films, of Cu, Ru, Mo, NiAl, MoP, CoSi and NbAs, a cutoff of 600 eV, 5 Å more vacuum, denser k-points or a finer mesh for the bands moved r²SCAN's conductance by at most 1.1%, its excess energy by 0.4% and its work function by 0.03 eV (0.7%). ", "lab_check": "The conductance hasn't been checked against measurements. The work functions missed our check, on 24 clean faces of ten elements, in films of 1.5 nm or more, against Derry, Kern and Worth's recommended values (as arXiv:1902.07811 quotes them). On average r²SCAN's were 0.28 eV (5.9%) off, PBEsol's 0.20 eV (4.2%) and RPBE's 0.41 eV (8.7%), mostly too low, where our mark was 5%. Their changes between faces were 38 to 43% off, against a mark of 35%, though about 89% had the right sign.", "doubts": ["Some of these results are doubtful; see the notes after them."], "results": {"r²SCAN": {"ballistic_conductance_along": {"[1-10]": {"in_quanta_of_2e2_over_h_per_nm_of_width": 19.3, "per_area_of_the_cross_section_per_fOhm_m2": 1.37, "the_bulk's_per_fOhm_m2": 2.01, "over_the_bulk's": 0.683, "over_the_bare_film's": 0.891, "quanta_with_the_chemical_potential_shifted_by_eV": {"-0.2": 19.3, "-0.1": 18.9, "+0.1": 21.1, "+0.2": 21.8}, "percent_in_the_up_spin": 55, "conductivity_over_the_bulk's_if_all_states_had_one_lifetime": 0.498}, "[001]": {"in_quanta_of_2e2_over_h_per_nm_of_width": 13.7, "per_area_of_the_cross_section_per_fOhm_m2": 0.976, "the_bulk's_per_fOhm_m2": 2.02, "over_the_bulk's": 0.483, "over_the_bare_film's": 0.782, "quanta_with_the_chemical_potential_shifted_by_eV": {"-0.2": 13.1, "-0.1": 12.8, "+0.1": 15.7, "+0.2": 15.4}, "percent_in_the_up_spin": 53, "conductivity_over_the_bulk's_if_all_states_had_one_lifetime": 0.24}}, "density_of_states_at_the_chemical_potential_per_eV_and_atom_of_the_conductor": 1.02, "the_bulk's_density_of_states": 0.876, "mean_of_the_two_faces'_work_functions_eV": 5.39, "adsorption_energy_eV_per_atom": -1.64, "moments_in_the_atoms'_spheres_muB": {"least": -0.02, "most": 0.38, "sum": 0.65}}, "PBEsol": {"lengths_scaled_by": 0.9951, "ballistic_conductance_along": {"[1-10]": {"in_quanta_of_2e2_over_h_per_nm_of_width": 21.2, "per_area_of_the_cross_section_per_fOhm_m2": 1.51, "the_bulk's_per_fOhm_m2": 2.04, "over_the_bulk's": 0.74, "over_the_bare_film's": 0.907, "quanta_with_the_chemical_potential_shifted_by_eV": {"-0.2": 18.1, "-0.1": 18.3, "+0.1": 21.8, "+0.2": 21.6}, "conductivity_over_the_bulk's_if_all_states_had_one_lifetime": 0.506}, "[001]": {"in_quanta_of_2e2_over_h_per_nm_of_width": 15.6, "per_area_of_the_cross_section_per_fOhm_m2": 1.12, "the_bulk's_per_fOhm_m2": 2.06, "over_the_bulk's": 0.543, "over_the_bare_film's": 0.796, "quanta_with_the_chemical_potential_shifted_by_eV": {"-0.2": 12.7, "-0.1": 13.1, "+0.1": 15.2, "+0.2": 15.4}, "conductivity_over_the_bulk's_if_all_states_had_one_lifetime": 0.252}}, "density_of_states_at_the_chemical_potential_per_eV_and_atom_of_the_conductor": 1.3, "the_bulk's_density_of_states": 0.895, "mean_of_the_two_faces'_work_functions_eV": 5.33, "adsorption_energy_eV_per_atom": -1.68, "moments_in_the_atoms'_spheres_muB": "none"}, "RPBE": {"lengths_scaled_by": 1.0091, "ballistic_conductance_along": {"[1-10]": {"in_quanta_of_2e2_over_h_per_nm_of_width": 20.8, "per_area_of_the_cross_section_per_fOhm_m2": 1.46, "the_bulk's_per_fOhm_m2": 1.99, "over_the_bulk's": 0.735, "over_the_bare_film's": 0.894, "quanta_with_the_chemical_potential_shifted_by_eV": {"-0.2": 18.3, "-0.1": 18.1, "+0.1": 21.4, "+0.2": 21.3}, "conductivity_over_the_bulk's_if_all_states_had_one_lifetime": 0.506}, "[001]": {"in_quanta_of_2e2_over_h_per_nm_of_width": 15.2, "per_area_of_the_cross_section_per_fOhm_m2": 1.07, "the_bulk's_per_fOhm_m2": 2.01, "over_the_bulk's": 0.532, "over_the_bare_film's": 0.773, "quanta_with_the_chemical_potential_shifted_by_eV": {"-0.2": 12.7, "-0.1": 12.9, "+0.1": 15.0, "+0.2": 15.2}, "conductivity_over_the_bulk's_if_all_states_had_one_lifetime": 0.247}}, "density_of_states_at_the_chemical_potential_per_eV_and_atom_of_the_conductor": 1.4, "the_bulk's_density_of_states": 0.967, "mean_of_the_two_faces'_work_functions_eV": 5.23, "adsorption_energy_eV_per_atom": -1.24, "moments_in_the_atoms'_spheres_muB": "none"}, "PBEsol+SOC": {"lengths_scaled_by": 0.9951, "ballistic_conductance_along": {"[1-10]": {"in_quanta_of_2e2_over_h_per_nm_of_width": 18.9, "per_area_of_the_cross_section_per_fOhm_m2": 1.35, "the_bulk's_per_fOhm_m2": 1.94, "over_the_bulk's": 0.694, "over_the_bare_film's": 1.0, "quanta_with_the_chemical_potential_shifted_by_eV": {"-0.2": 16.3, "-0.1": 16.5, "+0.1": 19.9, "+0.2": 19.8}, "conductivity_over_the_bulk's_if_all_states_had_one_lifetime": 0.475}, "[001]": {"in_quanta_of_2e2_over_h_per_nm_of_width": 13.5, "per_area_of_the_cross_section_per_fOhm_m2": 0.965, "the_bulk's_per_fOhm_m2": 1.95, "over_the_bulk's": 0.495, "over_the_bare_film's": 0.933, "quanta_with_the_chemical_potential_shifted_by_eV": {"-0.2": 11.2, "-0.1": 11.2, "+0.1": 13.7, "+0.2": 13.6}, "conductivity_over_the_bulk's_if_all_states_had_one_lifetime": 0.221}}, "density_of_states_at_the_chemical_potential_per_eV_and_atom_of_the_conductor": 1.25, "the_bulk's_density_of_states": 0.91}}, "agreement_on_the_conductance_per_area": {"[1-10]": {"range_across_methods_as_percent_of_their_mean": 12, "it_is": "below the bulk's in every method"}, "[001]": {"range_across_methods_as_percent_of_their_mean": 15, "it_is": "below the bulk's in every method"}}, "inside_the_film": {"about": "In r²SCAN. The shares of the conductance along [1-10] weigh each state by its projections on the atoms' spheres, which favour d orbitals.", "layers": 8, "spacings_of_the_top_layers_in_the_bulk_and_here_A": [[1.362, 1.255], [1.362, 1.379], [1.362, 1.416]], "the_cover": {"atoms_per_nm2": 9.5, "height_over_the_conductor's_highest_atom_A": 2.24, "bonds_within_1.25_times_its_shortest_A": {"Ir": [2.24]}, "percent_of_the_conductance": 3.0}, "percent_of_the_conductance_by_layer_from_the_top": [["Ir", 14.7], ["Ir", 14.0], ["Ir", 8.8], ["Ir", 10.4], ["Ir", 11.3], ["Ir", 9.1], ["Ir", 13.0], ["Ir", 15.6]]}, "structure_in_r²SCAN": {"repeat_A": [[2.724, 0.0, 0.0], [0.0, 3.8524, 0.0]], "currents'_directions": {"[1-10]": [1.0, 0.0, 0.0], "[001]": [0.0, 1.0, 0.0]}, "atoms_A": [["Ir", 1.377, 1.934, 7.589], ["Ir", 0.015, 0.008, 8.74], ["Ir", 1.377, 1.934, 10.218], ["Ir", 0.015, 0.008, 11.546], ["Ir", 1.377, 1.934, 12.879], ["Ir", 0.015, 0.008, 14.295], ["Ir", 1.377, 1.934, 15.674], ["Ir", 0.015, 0.008, 16.929], ["Cl", 0.015, 0.008, 19.172]], "their_moments_muB": [0.4, 0.19, -0.02, 0.02, 0.02, -0.02, 0.01, 0.03, 0.0]}, "notes_on_the_results": {"doubts": ["It has moments in r²SCAN, unlike the bulk in these runs. r²SCAN tends to overestimate a metal's moments, so they may be too large or spurious.", "The methods differ by over half on the largest moment, which is part of their spread.", "Cl atoms this close in their rows probably repel one another, so they bind more weakly than in a sparser cover, and their overlap may be much of the change in conductance.", "Of the bare film. A start with moments didn't settle or gave no result, so a lower magnetic state may be missed."]}, "run_times": ["r²SCAN relaxation of a bulk crystal, in VASP, 2 runs (1 atoms): 13 to 29 s each on 16 vCPUs (AMD EPYC).", "r²SCAN bands of a bulk crystal, in VASP (1 atoms): 200 s on 16 vCPUs (AMD EPYC).", "PBEsol relaxation of a bulk crystal, in VASP, 2 runs (1 atoms): 6 to 26 s each on 16 vCPUs (AMD EPYC).", "PBEsol bands of a bulk crystal, in VASP (1 atoms): 95 s on 16 vCPUs (AMD EPYC).", "RPBE relaxation of a bulk crystal, in VASP, 2 runs (1 atoms): 7 to 15 s each on 16 vCPUs (AMD EPYC).", "RPBE bands of a bulk crystal, in VASP (1 atoms): 379 s on 16 vCPUs (AMD EPYC).", "PBEsol bands with spin–orbit coupling of a bulk crystal, in VASP (1 atoms): 740 s on 16 vCPUs (AMD EPYC).", "PBEsol relaxation of a film, in VASP, 10 runs (8 to 9 atoms): 103 to 1,020 s each on 16 vCPUs (AMD EPYC, Intel Xeon).", "r²SCAN relaxation of a film, in VASP, 5 runs (8 to 9 atoms): 339 to 1,443 s each on 16 vCPUs (AMD EPYC).", "r²SCAN single point of a film, in VASP, 10 runs (8 to 9 atoms): 393 to 2,581 s each on 16 vCPUs (AMD EPYC).", "r²SCAN bands of a film, in VASP, 2 runs (8 to 9 atoms): 1,519 to 1,954 s each on 16 vCPUs (AMD EPYC).", "r²SCAN single point of a bulk crystal, in VASP (1 atoms): 80 s on 16 vCPUs (AMD EPYC).", "PBEsol bands of a film, in VASP, 2 runs (8 to 9 atoms): 537 to 640 s each on 16 vCPUs (AMD EPYC, Intel Xeon).", "PBEsol single point of a film, in VASP, 3 runs (8 to 9 atoms): 286 to 379 s each on 16 vCPUs (AMD EPYC).", "PBEsol single point of a bulk crystal, in VASP (1 atoms): 35 s on 16 vCPUs (Intel Xeon).", "RPBE bands of a film, in VASP, 2 runs (8 to 9 atoms): 814 to 918 s each on 16 vCPUs (AMD EPYC, Intel Xeon).", "RPBE single point of a film, in VASP, 3 runs (8 to 9 atoms): 300 to 393 s each on 16 vCPUs (AMD EPYC, Intel Xeon).", "RPBE single point of a bulk crystal, in VASP (1 atoms): 23 s on 16 vCPUs (Intel Xeon).", "PBEsol bands with spin–orbit coupling of a film, in VASP, 2 runs (8 to 9 atoms): 1,387 to 1,458 s each on 16 vCPUs (AMD EPYC).", "PBEsol relaxation of a film, in VASP, which ended unfinished, 2 runs (9 atoms): 867 to 1,068 s each on 16 vCPUs (AMD EPYC, Intel Xeon).", "r²SCAN relaxation of a molecule, in VASP, 2 runs (2 atoms): 20 to 36 s each on 16 vCPUs (Intel Xeon).", "r²SCAN single point of a molecule, in VASP (2 atoms): 18 s on 16 vCPUs (AMD EPYC).", "PBEsol relaxation of a molecule, in VASP, 2 runs (2 atoms): 10 to 11 s each on 16 vCPUs (Intel Xeon).", "PBEsol single point of a molecule, in VASP (2 atoms): 6 s on 16 vCPUs (Intel Xeon).", "RPBE relaxation of a molecule, in VASP, 2 runs (2 atoms): 8 to 14 s each on 16 vCPUs (AMD EPYC).", "RPBE single point of a molecule, in VASP (2 atoms): 9 s on 16 vCPUs (AMD EPYC)."]}